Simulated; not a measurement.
{"formula": "Sr5Si2As6", "space_group": "Pbam", "property": "refractive index and optical absorption", "method": {"name": "r²SCAN+rVV10 by independent particles, moved to HSE06's gap, without excitons, local fields, phonons or spin–orbit coupling", "program": "dft", "known_error": "In our tests on 54 crystals with direct gaps over 1.2 eV, it missed the refractive index measured below the gap by 3% on average, while Abbe numbers were about a quarter too high, and absorption near the edge was often only half the measured."}, "caution": "Some of these results are doubtful; see the notes after them.", "structure": {"cell": {"a": 12.245, "b": 13.937, "c": 4.076}, "sites": [["Sr", "2a", 0, 0, 0], ["Sr", "4g", 0.1207, 0.2369, 0], ["Sr", "4g", 0.125, 0.5703, 0], ["Si", "4h", 0.2212, 0.9009, 0.5], ["As", "4g", 0.143, 0.8161, 0], ["As", "4h", 0.0866, 0.3958, 0.5], ["As", "4h", 0.1766, 0.0677, 0.5]], "relaxed_in": "r²SCAN+rVV10", "starting_structure": "a guess, made by putting other elements into another crystal's structure, and relaxing or resizing it with learned potentials"}, "values": {"refractive_index_at_long_wavelengths": 3.1, "electronic_permittivity": 9.59, "refractive_index_at_589_nm": 3.34, "refractive_index_at_589_nm_by_polarisation": {"along a": 3.33, "along b": 3.36, "along c": 3.33}, "birefringence_at_long_wavelengths": 0.061, "birefringence_at_589_nm": 0.027, "abbe_number": null, "onset_of_direct_absorption_at_1_per_μm_eV": 1.01, "onset_above_band_gap_eV": 0.44, "onset_of_direct_absorption_at_10_per_μm_eV": 2.4, "direct_absorption_at_589_nm_per_μm": 7.1, "efficiency_of_an_ideal_solar_cell_0.5_μm_thick_by_direct_absorption_percent": 14.0}, "ground_state": {"method": "r²SCAN+rVV10", "program": "dft", "energy_above_hull_meV_per_atom": 49, "magnetic_order": "none"}, "notes_on_the_results": {"notes": ["Every transition is moved up by 0.29 eV, which makes the least direct gap 0.59 eV, as in HSE06. The band gap in HSE06 is 0.57 eV, and without phonons nothing is absorbed between the two.", "The transition across r²SCAN+rVV10's least direct gap, at Γ, is weak: its Kane energy 2|p|²/m is 0.16 eV, as a mean over polarisations (0.00 along a, 0.00 along b and 0.49 along c). The first transition at that point whose mean Kane energy is 1 eV or more lies 0.80 eV higher.", "Direct absorption that is under 1 per μm, but can still matter in a thick piece, begins at the least direct gap of 0.59 eV.", "Some polarisation reaches 1 per μm at 0.77 eV, and at 1.06 eV all of them do, a spread of 0.29 eV. By axis, it is first reached at 1.06 eV along a, 0.99 eV along b and 0.77 eV along c. In between, the strongest absorption falls back to 0.95 per μm, at 0.90 eV.", "Up to 8 eV, the mean ε₂, smoothed by 0.1 eV, has a peak of 13 at 3.9 eV.", "Light of 589 nm lies above the direct gap, so the index there is the real part of a complex one, which we haven't tested and which can change fast with the wavelength. The mean index rises by 0.3965 from 656 to 486 nm, for an Abbe number of 5.9, which doesn't count, since the crystal absorbs at or near those wavelengths.", "Sunlight (AM1.5G) offers 64.0 mA/cm² above the band gap of 0.57 eV, of which a film 500 nm thick on a mirror, with no reflection at its front, absorbs 51.4. With only the radiative loss of a perfect absorber with that gap, a film's efficiency would be 14.0%.", "The onsets share the error of HSE06's gap. In our tests on 27 semiconductors to which it gave under 1 eV, HSE06 missed the measured gap by 0.2 eV on average.", "The remaining notes are on the crystal's structure and ground state.", "In r²SCAN+rVV10, a gap as narrow as this crystal's is often half the real one, or less."]}, "run_times": {"this_property": ["HSE06 single point with band energies, 2 runs (26 atoms, 12 k-points, bands at 4 k-points): 54 to 59 s each on 32 vCPUs (Intel Xeon).", "r²SCAN+rVV10 single point with independent-particle optics (26 atoms, 60 k-points, 30-point k-mesh for the optics, 323 bands, k·p interpolation between the k-points): 1.7 min on 16 vCPUs (Intel Xeon).", "r²SCAN+rVV10 single point with independent-particle optics (26 atoms, 60 k-points, 1 k-point for the optics, 83 empty bands): 53 s on 16 vCPUs (Intel Xeon).", "Together these used 1.7 vCPU-hours."]}}